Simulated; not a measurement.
{"formula": "Mo5Al22", "space_group": "Fdd2", "property": "vacancy", "of": {"defect": "Al vacancy", "site": ["Al", "16b", 0.0221, 0.2411, 0.5786], "charge": 0}, "method": {"name": "r²SCAN supercell, relaxed in a fixed cell", "program": "dft", "known_error": "In 25 pure metals the vacancy's energy was 0.3 eV from the measured one on average and up to 1.1 eV off; no alloy or metallic compound was checked, and of magnetic compounds only two oxides, whose O vacancies were 0.3 and 0.9 eV too high."}, "notes": ["It is in a supercell of 162 atoms that repeats every 8.7 Å.", "In the compound the chemical potential of Al is at most its element's, and wherever it is lower, the vacancy costs less by as much.", "An element's sites are numbered in the order in which the structure lists them."], "values": {"formation_energy_with_its_atom_put_in_its_element_eV": 1.6, "the_same_with_no_atom_moved_eV": 2.21, "element_as": "fcc Al (space group Fm-3m)", "change_of_net_moment_muB": 0.0}, "structure": {"cell": {"a": 9.147, "b": 73.175, "c": 4.901}, "sites": [["Mo", "8a", 0, 0, 0], ["Mo", "16b", 0.0325, 0.141, 0.7692], ["Mo", "16b", 0.1083, 0.3048, 0.7514], ["Al", "16b", 0.0034, 0.3415, 0.7564], ["Al", "16b", 0.0155, 0.104, 0.8209], ["Al", "16b", 0.0221, 0.2411, 0.5786], ["Al", "16b", 0.0295, 0.4162, 0.8406], ["Al", "16b", 0.0401, 0.0188, 0.4983], ["Al", "16b", 0.0406, 0.1221, 0.2985], ["Al", "16b", 0.069, 0.3242, 0.2456], ["Al", "16b", 0.0726, 0.2222, 0.0923], ["Al", "16b", 0.085, 0.4354, 0.3281], ["Al", "16b", 0.1022, 0.0367, 0.0004], ["Al", "16b", 0.1203, 0.203, 0.5792]], "relaxed_in": "r²SCAN", "starting_structure": "a calculated one from the Materials Project"}, "ground_state": {"method": "r²SCAN", "program": "dft", "energy_above_hull_meV_per_atom": 7, "magnetic_order": "none"}, "notes_on_the_results": {"notes": ["Of the sites that DFT relaxed, the cheapest is Al3.", "Relaxing moves the nearest atoms: 10 Al by between 0.20 Å inwards and 0.05 Å outwards; 2 Mo by 0.10 Å outwards on average.", "A learned potential (PET-OMat) gave DFT its first guesses, and found no other low minimum by pushing the atoms around this vacancy. Also relaxed: Al8, 0.05 eV higher (its largest move is Al's 0.19 Å); Al9, 0.07 eV higher (its largest move is Al's 0.30 Å and its shortest new contact is Al–Al at 3.31 Å); Al11, 0.15 eV higher (its largest move is Al's 0.20 Å); Al5, 0.18 eV higher; Al10, 0.20 eV higher; Al4, 0.27 eV higher; Al7, 0.48 eV higher; Al1, 0.48 eV higher; Al2, 0.96 eV higher. A further site was relaxed only with that potential, which can't rule out Al6."]}, "run_times": {"this_property": ["Choice of a supercell: 1 s on 16 vCPUs (AMD EPYC).", "The learned potential PET-OMat, relaxations of a supercell with a vacancy (161 atoms, 11 defect positions): 1.8 min on 16 vCPUs (AMD EPYC).", "r²SCAN relaxation in a fixed cell, 13 runs (12 k-points): from 2.2 min (161 atoms, 5 steps) to 3.1 min (161 atoms, 7 steps) on 16 vCPUs (AMD EPYC), summing to 36 min.", "r²SCAN single point, 40 runs: from 19 s (54 atoms, 36 k-points) to 8.4 min (161 atoms, 56 k-points) on 16 vCPUs, summing to 2.4 h.", "Together these used 49 vCPU-hours.", "Its runs, timed or not, include those on the perfect crystal, but not any shared ones behind its element's energy."]}}